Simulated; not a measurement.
{"formula": "Al4CO4", "space_group": "Cmc2_1", "property": "point defect", "of": {"defect": "B on C's site"}, "method": {"name": "r²SCAN supercell at one k-point, searched from several starting structures in PBEsol, relaxed in VASP, given its energies by single points in our DFT code, corrected for its size, and set against HSE06's band edges", "program": "VASP 6.6.1 for the supercells' structures, with our DFT code for their energies, our DFT code for the band edges and the permittivity, and pydefect 0.10.1 for the correction", "known_error": "Twenty-four acceptors' levels were 0.26 eV from measured ones on average, and mostly too deep; formation energies were 0.5 eV off for Schottky and Frenkel pairs, nearly all in halides, and a like calculation of neutral oxygen vacancies was 0.8 eV off. All those tests but the oxygen vacancies' had VASP's energies for the supercells, and not our DFT code's. The cells weren't relaxed again in our DFT code, which would usually change the energies only slightly. A capture's relaxation and emission peak are more sensitive to that."}, "notes": ["Charges from +3 to −1 were calculated, in a supercell of 72 atoms whose images lie 10.3 Å apart. There, at one mean-value k-point, away from Γ, VASP relaxed 16 defect structures with PBEsol, and then, with r²SCAN, the best at each charge that the defect held. A relaxation stops, often at its first step in the second functional, once it is predicted to gain under 4 meV more in the first or 8 meV in the second, and that gain is counted. One that runs out of steps may have up to 50 meV left. The size correction (after Kumagai and Oba) uses a static permittivity of 5.7 to 6.3 by axis.", "O₂ is taken as no richer than at 1000 K and 1 bar, and all else is at 0 K.", "Each charge's spin was chosen in PBEsol, at a k-point that splits degenerate levels, so a higher one may be the true one. Only the nearest neighbours are listed, so longer bonds may be left out. HSE06 often makes so wide a gap too narrow, by a few tenths of an eV or, in the widest, by over 2 eV, so levels may lie further from one edge or both than is given, and one just inside the true gap may be missed. The edges' error also passes into the formation energies of charged states, and of those with a shallow or localised carrier.", "The remaining notes are on the crystal's structure and ground state.", "The gap in r²SCAN is typically 20 to 30% too narrow, by our tests."], "caution": "Some of these results are doubtful; see the notes after them.", "values": {"host_band_gap_eV": 5.18, "stable_charges": [1, 0, -1], "further_charges_may_be_stable": true, "transition_levels": [{"charges": "+1/0", "above_valence_band_eV": 1.39, "below_conduction_band_eV": 3.79}, {"charges": "0/-1", "above_valence_band_eV": 2.83, "below_conduction_band_eV": 2.36}], "formation_energy_with_fermi_level_at_valence_band_top_eV": {"+1": 1.44, "0": 2.83, "-1": 5.66}, "formation_energy_with_fermi_level_in_mid_gap_eV": 2.83, "growth_for_these_energies": {"favours_the_defect": "most", "chemical_potentials_from_elements_at_0_K_eV": {"B": -0.14, "C": -0.28}, "in_equilibrium_with": ["solid Al₂O₃ from the Materials Project", "solid Al₃BC from our own calculations", "solid Al₃BC₃ from the Materials Project"]}, "unpaired_electrons": {"+1": 2, "0": 1, "-1": 0}, "capture_of_a_carrier": {"charge_before": -1, "captures": "hole", "zero_phonon_line_eV": 2.83, "relaxation_energy_eV": 0.94, "mean_phonon_energy_meV": 76, "huang_rhys_factor": 12.4, "classical_barrier_to_nonradiative_capture_eV": 0.95, "emission_peak_if_radiative_eV": 1.89, "emission_width_at_300_K_eV": 0.66}}, "structure": {"cell": {"a": 5.738, "b": 8.539, "c": 9.095}, "sites": [["Al", "4a", 0, 0.0619, 0], ["Al", "4a", 0, 0.3986, 0.0804], ["Al", "8b", 0.2288, 0.3359, 0.7904], ["C", "4a", 0, 0.1952, 0.1747], ["O", "4a", 0, 0.1952, 0.8448], ["O", "4a", 0, 0.4418, 0.7008], ["O", "8b", 0.2449, 0.0652, 0.4661]], "relaxed_in": "r²SCAN", "starting_structure": "a measured one from the Crystallography Open Database"}, "ground_state": {"method": "r²SCAN", "program": "our DFT code", "energy_above_hull_meV_per_atom": 0, "magnetic_order": "none"}, "notes_on_the_results": {"notes": ["Aligned by the mean electrostatic potential, HSE06's valence-band top lies 0.62 eV below r²SCAN's, and its conduction-band bottom 0.22 eV above r²SCAN's, whose gap is 4.35 eV with the supercell's settings. Unless it is said below, a deep level stays put while those edges move, so its depth changes by that edge's shift.", "The formation energies and levels are from single points in our DFT code with r²SCAN, at the same k-point, on the structures that VASP relaxed: the perfect cell's and the defect's at charges of +3, +2, +1, 0 and −1. The elements' energies are our DFT code's too, as the chemical potentials are. The structures, the spins, the orbitals that decide which states count and the relaxation that follows a capture are VASP's. So are r²SCAN's own gap and band edges above, and the energy by which the perfect crystal traps a carrier, which therefore compares only roughly with the energies here.", "At a charge of −1, it has 4 Al at 1.94 to 1.99 Å, where C had 4 Al at 1.90 to 1.96 Å. At a charge of 0, with one unpaired electron and 58% of the atoms' spin on one B, it has 4 Al at 1.99 to 2.06 Å, where C had 4 Al at 1.90 to 1.96 Å. At a charge of +1, with two unpaired electrons and 57% of the atoms' spin on one B, it has 4 Al at 2.06 to 2.12 Å, where C had 4 Al at 1.90 to 1.96 Å. At a charge of +2, with three unpaired electrons and 56% of the atoms' spin on one B, it has 4 Al at 2.13 to 2.26 Å, where C had 4 Al at 1.90 to 1.96 Å.", "At a charge of +3 it or the atoms near it can rearrange, but the best such structure that was found misses being stable by 0.43 eV where it comes nearest: it has 1 O at 1.39 Å and 2 Al at 2.03 to 2.08 Å, where C had 4 Al at 1.90 to 1.96 Å, and lies 0.3 Å off the site, and one O atom has moved 2.0 Å towards the defect's site.", "At a charge of −1 the defect can capture a hole from the valence-band top, which frees 2.83 eV. The atoms then move, by 2.0 amu^½ Å in mass-weighted distance, and give 0.94 eV to phonons, so the emission peaks at 1.89 eV. Of that relaxation, 0.32 eV is the correction for the cell's size, mostly for the ions' polarisation beyond it. The motion and its forces are only those within the cell. By the forces that set off that motion, the phonons' mean energy is 76 meV, and so the Huang–Rhys factor is 12. That makes the band 0.63 eV wide at half its height in the cold, and 0.66 eV at 300 K. The two states' parabolas cross 0.95 eV up, which is the classical barrier to capture without light. Any error in HSE06's gap passes into these energies. Stiff modes rule the phonons' mean energy, so the Huang–Rhys factor is a lower bound. The hole is taken from its band's edge, though by this method it first traps itself in this crystal, by 0.84 eV, which would lower the zero-phonon line by as much. In our tests in GaN, this method's emission peaks were 0.15 to 0.9 eV too low.", "At a charge of +2, but for the move of the valence-band top to HSE06's, holes are bound hardly more deeply than in the perfect crystal, if at all, and may lie on the host. So that charge isn't counted. Whether a charge more positive than +1 is stable isn't known, since that turns on an energy that this method can't give.", "These numbers aren't settled, and are only for information. With the Fermi level at the valence-band top, the formation energy came out at 1.83 eV at a charge of +3 and 1.40 eV at +2. Counted from the valence-band top, the runs put the level (+2/+1) at 0.04 eV."]}, "run_times": {"this_property": ["Our DFT code, r²SCAN single point, 7 runs: from 12 s (72 atoms, 1 k-point, charged cell) to 28 s (72 atoms, 1 k-point, spin-polarised) on 4 vCPUs (Intel Xeon), summing to 2.5 min.", "Our DFT code, HSE06 single point with band energies (18 atoms, 32 k-points, bands at 2 k-points): 55 s on 16 vCPUs (Intel Xeon).", "Our DFT code, r²SCAN single point with band energies (18 atoms, 108 k-points, bands at 4 k-points): 9 s on 4 vCPUs (AMD EPYC).", "Our DFT code, r²SCAN DFPT Γ-point phonons, permittivity and Born charges with their ground state (18 atoms, 48 k-points, further k-points of its own for the field's response): 18 s on 16 vCPUs (AMD EPYC).", "pydefect, finite-size charge corrections, 18 runs: 2 to 4 s each on 4 vCPUs (AMD EPYC), summing to 49 s.", "Its runs, timed or not, include those on the perfect crystal, and any on an element, but not those behind its hull of competing phases."]}}